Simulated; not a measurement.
{"formula": "Sr2Rh5Sn4", "space_group": "Fmmm", "property": "electric field gradients and quadrupole couplings", "method": {"name": "r²SCAN", "program": "dft", "known_error": "In our tests on 74 crystals, 83 quadrupole couplings of various elements lay typically 10% from the measured ones, and within 25% four times in five, though small ones can be far off."}, "notes": ["The gradients are for atoms at rest. Vzz is the tensor's principal value of largest size. A coupling is the size of eQVzz/h, for the isotope's tabulated quadrupole moment Q (Stone, IAEA, INDC(NDS)-0833, 2021). A site's number counts its element's sites in the structure's order.", "Spin–orbit coupling is left out, which can move the gradients at and beside Sn. In our tests it moved some heavy elements' by next to nothing, and Bi's in Bi₂Se₃ by over half."], "caution": "Some of these results are doubtful; see the notes after them.", "structure": {"cell": {"a": 6.014, "b": 10.368, "c": 15.543}, "sites": [["Sr", "8i", 0, 0, 0.3762], ["Rh", "4a", 0, 0, 0], ["Rh", "8e", 0.25, 0.25, 0], ["Rh", "8f", 0.25, 0.25, 0.25], ["Sn", "16m", 0, 0.162, 0.1282]], "relaxed_in": "r²SCAN", "starting_structure": "a calculated one from the Alexandria database"}, "values": {"sites": {"Sr": {"Vzz_1e21_V_per_m2": 4.0, "asymmetry": 0.78, "Vzz_axis": "along c (towards a neighbouring Sr)", "isotope": "87Sr", "quadrupole_coupling_size_MHz": 29.5, "highest_NQR_line_MHz": 4.66}, "Rh1": {"Vzz_1e21_V_per_m2": 2.72, "asymmetry": 0.96}, "Rh2": {"Vzz_1e21_V_per_m2": 4.82, "asymmetry": 0.11}, "Rh3": {"Vzz_1e21_V_per_m2": -3.56, "asymmetry": 0.11}, "Sn": {"Vzz_1e21_V_per_m2": -17.9, "asymmetry": 0.62}}}, "ground_state": {"method": "r²SCAN", "program": "dft", "energy_above_hull_meV_per_atom": 32, "magnetic_order": "none"}, "notes_on_the_results": {"notes": ["At Rh1, Rh2, Rh3 and Sn, a coarser mesh of k-points may change the gradient by up to a quarter, or by 0.04 × 10²¹ V/m² where it is small.", "Where the asymmetry is near 1, Vzz's sign and axis say little."]}, "run_times": {"this_property": ["r²SCAN single point with electric field gradients (11 atoms, 768 k-points): 16 s on 16 vCPUs (AMD EPYC).", "r²SCAN single point with electric field gradients (11 atoms, 384 k-points): 23 s on 4 vCPUs (AMD EPYC).", "Together these used 5.8 vCPU-minutes."]}}